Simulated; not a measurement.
{"formula": "(NH4)3Zr2(SO4)F9·2H2O", "space_group": "C2/m", "property": "electric field gradients and quadrupole couplings", "method": {"name": "r²SCAN+rVV10", "program": "dft", "known_error": "In our tests on 74 crystals, 83 quadrupole couplings of various elements lay typically 10% from the measured ones, and within 25% four times in five, though small ones can be far off."}, "notes": ["The gradients are for atoms at rest. Vzz is the tensor's principal value of largest size. A coupling is the size of eQVzz/h, for the isotope's tabulated quadrupole moment Q (Stone, IAEA, INDC(NDS)-0833, 2021). A site's number counts its element's sites in the structure's order.", "Our tests had no ²H, and no ¹⁴N in a molecule. Where water or a CH₃, NH₃ or NH₄ group turns, a measured coupling is an average, and can be far smaller.", "The remaining notes are on the crystal's structure and ground state.", "The gap in r²SCAN+rVV10 is typically 20 to 30% too narrow, by our tests."], "caution": "Some of these results are doubtful; see the notes after them.", "values": {"sites": {"N1": {"Vzz_1e21_V_per_m2": -0.59, "asymmetry": 1.0, "isotope": "14N", "quadrupole_coupling_size_MHz": 0.29, "highest_NQR_line_MHz": 0.289}, "N2": {"Vzz_1e21_V_per_m2": -0.28, "asymmetry": 0.41, "Vzz_axis": "towards a neighbouring H", "isotope": "14N", "quadrupole_coupling_size_MHz": 0.14, "highest_NQR_line_MHz": 0.119}, "N3": {"Vzz_1e21_V_per_m2": 0.167, "asymmetry": 0.99, "isotope": "14N", "quadrupole_coupling_size_MHz": 0.082, "highest_NQR_line_MHz": 0.082}, "H1": {"Vzz_1e21_V_per_m2": 3.02, "asymmetry": 0.02, "isotope": "2H", "quadrupole_coupling_size_MHz": 0.209, "highest_NQR_line_MHz": 0.158}, "H2": {"Vzz_1e21_V_per_m2": 3.1, "asymmetry": 0.02, "isotope": "2H", "quadrupole_coupling_size_MHz": 0.215, "highest_NQR_line_MHz": 0.162}, "H3": {"Vzz_1e21_V_per_m2": 3.3, "asymmetry": 0.01, "isotope": "2H", "quadrupole_coupling_size_MHz": 0.228, "highest_NQR_line_MHz": 0.172}, "H4": {"Vzz_1e21_V_per_m2": 3.24, "asymmetry": 0.02, "isotope": "2H", "quadrupole_coupling_size_MHz": 0.224, "highest_NQR_line_MHz": 0.169}, "H5": {"Vzz_1e21_V_per_m2": 3.34, "asymmetry": 0.01, "isotope": "2H", "quadrupole_coupling_size_MHz": 0.231, "highest_NQR_line_MHz": 0.174}, "H6": {"Vzz_1e21_V_per_m2": 2.67, "asymmetry": 0.01, "isotope": "2H", "quadrupole_coupling_size_MHz": 0.185, "highest_NQR_line_MHz": 0.139}, "H7": {"Vzz_1e21_V_per_m2": 3.27, "asymmetry": 0.15, "isotope": "2H", "quadrupole_coupling_size_MHz": 0.226, "highest_NQR_line_MHz": 0.178}, "H8": {"Vzz_1e21_V_per_m2": 2.83, "asymmetry": 0.15, "isotope": "2H", "quadrupole_coupling_size_MHz": 0.195, "highest_NQR_line_MHz": 0.154}, "H9": {"Vzz_1e21_V_per_m2": 2.9, "asymmetry": 0.01, "isotope": "2H", "quadrupole_coupling_size_MHz": 0.2, "highest_NQR_line_MHz": 0.151}, "H10": {"Vzz_1e21_V_per_m2": 3.07, "asymmetry": 0.01, "isotope": "2H", "quadrupole_coupling_size_MHz": 0.212, "highest_NQR_line_MHz": 0.159}, "Zr": {"Vzz_1e21_V_per_m2": -4.77, "asymmetry": 0.64, "isotope": "91Zr", "quadrupole_coupling_size_MHz": 20.3, "highest_NQR_line_MHz": 5.71}, "S": {"Vzz_1e21_V_per_m2": 0.64, "asymmetry": 0.63, "isotope": "33S", "quadrupole_coupling_size_MHz": 1.07, "highest_NQR_line_MHz": 0.571}, "O1": {"Vzz_1e21_V_per_m2": 13.5, "asymmetry": 0.09, "isotope": "17O", "quadrupole_coupling_size_MHz": 8.38, "highest_NQR_line_MHz": 2.51}, "O2": {"Vzz_1e21_V_per_m2": 13.1, "asymmetry": 0.22, "isotope": "17O", "quadrupole_coupling_size_MHz": 8.13, "highest_NQR_line_MHz": 2.42}, "O3": {"Vzz_1e21_V_per_m2": -14.1, "asymmetry": 0.58, "isotope": "17O", "quadrupole_coupling_size_MHz": 8.75, "highest_NQR_line_MHz": 2.48}, "O4": {"Vzz_1e21_V_per_m2": 13.3, "asymmetry": 0.13, "isotope": "17O", "quadrupole_coupling_size_MHz": 8.21, "highest_NQR_line_MHz": 2.45}, "F1": {"Vzz_1e21_V_per_m2": 10.9, "asymmetry": 0.09}, "F2": {"Vzz_1e21_V_per_m2": 5.74, "asymmetry": 0.47}, "F3": {"Vzz_1e21_V_per_m2": 5.37, "asymmetry": 0.52}, "F4": {"Vzz_1e21_V_per_m2": -4.14, "asymmetry": 0.98}, "F5": {"Vzz_1e21_V_per_m2": 5.09, "asymmetry": 0.55}, "F6": {"Vzz_1e21_V_per_m2": 4.26, "asymmetry": 0.97}}}, "structure": {"cell": {"a": 12.12, "b": 10.048, "c": 11.831, "beta": 116.72}, "sites": [["N", "4g", 0, 0.1821, 0], ["N", "4i", 0.3122, 0, 0.7107], ["N", "4i", 0.3287, 0, 0.3455], ["H", "4i", 0.3679, 0, 0.6663], ["H", "4i", 0.3717, 0, 0.4423], ["H", "4i", 0.363, 0, 0.8065], ["H", "4i", 0.3952, 0, 0.3152], ["H", "8j", 0.0392, 0.2394, 0.0793], ["H", "8j", 0.0688, 0.1239, 0.9967], ["H", "8j", 0.0964, 0.3347, 0.8235], ["H", "8j", 0.1712, 0.1949, 0.8474], ["H", "8j", 0.2265, 0.4171, 0.6862], ["H", "8j", 0.2437, 0.4178, 0.3165], ["Zr", "8j", 0.0648, 0.1796, 0.387], ["S", "4i", 0.2964, 0, 1.0005], ["O", "4i", 0.1826, 0, 0.0173], ["O", "4i", 0.4061, 0, 0.1286], ["O", "8j", 0.0919, 0.2418, 0.7958], ["O", "8j", 0.1978, 0.3791, 0.0682], ["F", "4f", 0.25, 0.25, 0.5], ["F", "4i", 0.0305, 0, 0.706], ["F", "4i", 0.1734, 0, 0.4578], ["F", "8j", 0.048, 0.3732, 0.4023], ["F", "8j", 0.1004, 0.1666, 0.5829], ["F", "8j", 0.1398, 0.1868, 0.2667]], "relaxed_in": "r²SCAN+rVV10", "starting_structure": "a calculated one from the Materials Project"}, "ground_state": {"method": "r²SCAN+rVV10", "program": "dft", "energy_above_hull_meV_per_atom": 0, "magnetic_order": "none"}, "notes_on_the_results": {"notes": ["By Löwdin's projections, N1's p orbital along the axis of Vzz holds 1.42 electrons, and the two across it 1.40 each on average; N2's p orbital along the axis of Vzz holds 1.41 electrons, and the two across it 1.40 each on average; N3's p orbital along the axis of Vzz holds 1.41 electrons, and the two across it 1.41 each on average. These counts move charge from anions to cations, so they compare only between sites with like neighbours, and to about 0.03 electron. In our tests an imbalance of under 0.2 electron followed the gradient poorly.", "Where the asymmetry is near 1, Vzz's sign and axis say little."]}, "run_times": {"this_property": ["r²SCAN+rVV10 single point with electric field gradients (74 atoms, 60 k-points): 25 s on 16 vCPUs (AMD EPYC).", "r²SCAN+rVV10 single point (74 atoms, 60 k-points): 34 s on 16 vCPUs (AMD EPYC).", "Together these used 16 vCPU-minutes."]}}